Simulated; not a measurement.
{"formula": "Be0.625Zn0.375SiN2", "space_group": "Pna2_1", "property": "random alloy", "of": {"alloy": "Be1-xZnxSiN2", "x": 0.375}, "method": {"name": "r²SCAN on a special quasirandom cell of 128 atoms, at 0 K and without the entropy of mixing; the gap is HSE06's without spin–orbit coupling, self-consistent on one k-point, plus what a dense mesh adds in the end members, and with degenerate band edges averaged", "program": "The DFT code, and icet 4.0 for the arrangement", "known_error": "In our tests on seven alloys with a gap and no moments, whose interaction parameters were between 0 and 0.25 eV, those lay 0.03 eV from measured or fitted values on average, usually above."}, "notes": ["The distances are means over each shared site's 4 nearest atoms.", "The formation energy is relative to hcp Zn, hcp Be, diamond Si and N₂ molecules."], "values": {"band_gap_eV": null, "end_members_gaps_in_this_structure_eV": {"BeSiN2": 6.5, "ZnSiN2": 4.86}, "mixing_energy_meV_per_atom": 43.9, "interaction_parameter_eV_per_shared_site": 0.75, "formation_energy_eV_per_atom": -1.193, "density_g_per_cm3": 3.94, "volume_Å3_per_atom": 9.09, "volume_above_vegards_law_percent": 0.7, "mean_nearest_neighbour_distances_Å": {"Be–N": 1.82, "Zn–N": 1.98}}, "structure": {"cell": {"a": 5.085, "b": 5.941, "c": 4.814}, "sites": [[{"Be": 0.625, "Zn": 0.375}, "4a", 0.0858, 0.1254, 0], ["Si", "4a", 0.0799, 0.6252, -0.0001], ["N", "4a", 0.0948, 0.1381, 0.3891], ["N", "4a", 0.0696, 0.6131, 0.3627]], "relaxed_in": "r²SCAN", "starting_structure": "one between the relaxed BeSiN2 and ZnSiN2, both begun in the structure of BeSiN2, which is a measured one from the Crystallography Open Database"}, "ground_state": {"method": "r²SCAN", "program": "dft", "energy_above_hull_meV_per_atom": 44}, "notes_on_the_results": {"notes": ["Its gap in HSE06 has no value. Taken as they stand, this cell's levels give 6.27 eV, but that is 0.4 eV above the line between the end members' gaps, and so small a cell probably lacks the clusters that would narrow it.", "The structure is the supercell's average, in BeSiN2's symmetry, and the atoms lie up to 0.18 Å from its sites. A learned potential took the relaxation's first steps, and DFT finished it."]}, "run_times": {"this_property": ["r²SCAN single point, 2 runs (16 atoms): 6 s (72 k-points, spin-polarised) and 8 s (300 k-points) on 4 vCPUs (AMD EPYC).", "r²SCAN relaxation (16 atoms, 72 k-points, 5 steps): 6 s on 4 vCPUs (AMD EPYC).", "r²SCAN single point with band energies, 3 runs (16 atoms, 72 k-points): from 4 s (bands at 7 k-points) to 9 s (bands at 95 k-points) on 4 vCPUs (AMD EPYC), summing to 19 s.", "The learned potential PET-MAD, first guess at the structure, which DFT may not use (16 atoms): 13 s on 4 vCPUs (AMD EPYC).", "r²SCAN single point, 5 runs (16 atoms): from 7 s (64 k-points) to 21 s (240 k-points) on 4 vCPUs (AMD EPYC), summing to 78 s.", "r²SCAN relaxation, 2 runs (16 atoms): 12 s (36 k-points, 6 steps) and 15 s (72 k-points, 4 steps) on 4 vCPUs (AMD EPYC).", "r²SCAN relaxation (128 atoms, 2×2×2 k-mesh, 4 steps): 42 s on 16 vCPUs (AMD EPYC).", "r²SCAN single point with band energies, 2 runs: 6 s (16 atoms, 72 k-points, bands at 93 k-points) and 29 s (128 atoms, 1 k-point, bands at 6 k-points) on 16 vCPUs (AMD EPYC).", "r²SCAN single point with band energies, 5 runs (16 atoms): from 6 s (8 k-points, bands at 7 k-points) to 13 s (72 k-points, bands at 17 k-points) on 4 vCPUs (AMD EPYC), summing to 47 s.", "The learned potential PET-MAD, relaxations of the shaken end members, with the choice of their supercell (128 atoms): 48 s on 4 vCPUs (AMD EPYC).", "HSE06 single point with band energies, 4 runs (16 atoms, bands at 7 k-points): from 11 s to 21 s (both of those: 8 k-points) on 16 vCPUs (AMD EPYC), summing to 61 s.", "icet and the learned potential PET-MAD, search for a special quasirandom structure, and its relaxation to start DFT from (128 atoms): 68 s on 4 vCPUs (AMD EPYC).", "r²SCAN+SOC single point with band energies, 2 runs (16 atoms, 8 k-points, bands at 7 k-points): 11 to 13 s each on 4 vCPUs (AMD EPYC).", "HSE06 single point with unfolded bands (128 atoms, 1 k-point, bands at 5 k-points): 15 min on 16 vCPUs (AMD EPYC).", "Together these used 5.0 vCPU-hours.", "Its runs, timed or not, include those on its pure end members."]}}